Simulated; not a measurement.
{"formula": "Cd3Te2Se", "space_group": "Cc", "property": "electronic permittivity and Born charges", "method": {"name": "HSE06 perturbation theory, with the ions held, on the structure from r²SCAN+rVV10", "program": "dft", "known_error": "In our tests of HSE06 on 19 crystals without moments, the electronic permittivity was typically 2% from the measured one, and at worst 35% too low."}, "notes": ["Those differ slightly, which adds to the error of any difference between the runs, and can by itself fail a check.", "The structure's stability wasn't tested in HSE06.", "The values leave out spin–orbit coupling.", "The remaining notes are on the crystal's structure and ground state.", "Without spin–orbit coupling, a narrow gap in r²SCAN+rVV10 of a compound of Sb, Te, Hg or Tl can be too wide as well as too narrow.", "With spin–orbit coupling a gap in r²SCAN+rVV10 is usually too narrow, so it needn't be nearer the real one than the gap without."], "caution": "Some of these results are doubtful; see the notes after them.", "structure": {"cell": {"a": 7.808, "b": 13.531, "c": 7.801, "beta": 109.37}, "sites": [["Cd", "4a", 0, 0.0756, 0], ["Cd", "4a", 0.0038, 0.2404, 0.5182], ["Cd", "4a", 0.0236, 0.4164, 0.0196], ["Te", "4a", 0.3831, 0.0846, 0.1373], ["Te", "4a", 0.3844, 0.2533, 0.6368], ["Se", "4a", 0.3839, 0.42, 0.138]], "relaxed_in": "r²SCAN+rVV10", "starting_structure": "a calculated one from the Alexandria database"}, "values": {"electronic_permittivity": null, "refractive_index": null, "principal_refractive_indices": null, "birefringence": null, "reflectance_below_the_gap": null, "electronic_polarisability_Å3_per_formula_unit": null, "electronic_permittivity_tensor": null, "born_charges_e": null}, "ground_state": {"method": "r²SCAN+rVV10", "program": "dft", "energy_above_hull_meV_per_atom": 7, "magnetic_order": "none"}, "notes_on_the_results": {"notes": ["The numbers that follow are only as calculated, and are too unsure to count as results. The response to a field didn't converge with the k-points of our usual mesh, and no finer one was run.", "Electronic permittivity ε∞, with the ions held: 6.53 along b, and from 6.50 to 6.59 in the plane of a and c, with a mean of 6.54. Well below the gap and above the vibrations, the mean gives a refractive index of 2.557, and the birefringence is 0.018.", "Born charges in e, as means over directions: Cd1 +2.27, Cd2 +2.21, Cd3 +2.21, Te1 −2.11, Te2 −2.11, Se −2.47.", "Where the gap without exact exchange is narrow or closed, as it is here, HSE06's electronic permittivity can be far off."]}, "run_times": {"this_property": ["HSE06 single point (12 atoms, 3×3×3 k-mesh): 52 s on 16 vCPUs (AMD EPYC).", "HSE06 DFPT permittivity and Born charges with their ground state (12 atoms, 3×3×3 k-mesh): 17 min on 32 vCPUs (AMD EPYC).", "r²SCAN DFPT permittivity and Born charges with their ground state (12 atoms, 3×3×3 k-mesh): 2.4 min on 16 vCPUs (AMD EPYC).", "r²SCAN DFPT permittivity and Born charges with their ground state (12 atoms, 4×4×4 k-mesh, 6×6×6 k-mesh for the density and further k-points of its own for the field's response): 8.2 min on 16 vCPUs (Intel Xeon).", "Together these used 12 vCPU-hours."]}}